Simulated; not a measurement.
{"material": "amorphous SiO₂/largely crystalline HfO₂ with an oxide layer of 75% Sr and 25% Ho", "family": "dipole layers between amorphous silica and largely crystalline hafnia", "design": {"dopant": "Sr", "codopant": "Ho", "share": 25}, "added_cations_1e14_per_cm2": {"Ho": 1.81, "Sr": 5.44}, "method": "Learned potentials made this structure. NEP89 quenched the two films, and PET-MAD relaxed them, and then, with every mass set to 25 u, melted the middle of the stack at 5000 K, held it at 3200 K for 4.5 ps, cooled it to 1400 K in 9 ps and then to 100 K, and relaxed it. r²SCAN in our DFT code at 500 eV (PAW, Γ point, dipole correction) then relaxed it for up to 12 steps, towards 0.12 eV/Å. Atoms tagged 0 stayed where the potentials put them, and those tagged 2 moved as one body. The undoped stacks' and crystalline oxides' values were calculated beforehand in our DFT code, with the same PAW files. A threshold shift is the vacuum step of a blank, which is the same stack with a layer of HfO₂, less this stack's. The learned potential is poor for open 4f shells, so it melted Y in place of Ho, and only the DFT relaxation tells the two apart. There Ho is trivalent, with its 4f electrons held in the core, so their levels are left out of the gap.", "check_against_measurements": "This method missed its check: for six elements, differences between mean shifts were 0.32 V off, where 0.25 was allowed and predicting no change gives 0.44. That supports a large change's direction, and not its size. The other quantities are unchecked. No measured shift was compared for Ho. Measured with Sr alone, in other stacks: the most negative of five caps of unknown dose (Kirsch et al., Applied Physics Letters, 2008), whose shifts were 0.25 to 0.6 V in size (Sivasubramani et al., VLSI Symposium 2007).", "limits": "There is no silicon channel, gate metal or fixed charge, and the layer was put at the interface by hand. The potentials have no explicit long-range electrostatics. PET-MAD's energies favour large dipoles more than r²SCAN's do, so it probably exaggerates differences between layers. The slab's free faces can set its gap. The melt's height is fixed by an assumed volume for each oxide, which the added thickness mostly repeats.", "note": "This is one small glass. Its step scatters from glass to glass by 0.6 to 1.2 V, depending on the layer, so only the mean of many is a prediction. A state's shares are as our DFT code divides it among the atoms, and another division would give other shares.", "caution": "Some of these results are doubtful; see the notes after them.", "zero_of_the_shifts": "The blank only adds HfO₂ to HfO₂, which should shift nothing, yet its vacuum step lies 0.26 ± 0.05 V from that of the stack with no layer, for an unknown cause. So the zero of these shifts is unsure by about that much, and those from the blank were mostly more negative than the measured ones.", "threshold_shift_of_all_cells_V": {"mean": -0.954, "standard_error": 0.081, "cells": 128, "mean_from_the_stack_with_no_layer": -0.689}, "r2SCAN": {"vacuum_step_hafnia_less_silica_eV": 0.005, "slab_gap_eV": 3.589, "highest_filled_state_shares": {"Si": 0.0, "O": 0.95, "Hf": 0.05, "Sr": 0.0, "Ho": 0.0}, "lowest_empty_state_shares": {"Si": 0.36, "O": 0.56, "Hf": 0.01, "Sr": 0.04, "Ho": 0.03}, "threshold_shift_V": -1.252, "largest_force_left_eV_per_angstrom": 0.088, "dopants": {"Ho": {"effective_coordination_number": 5.13, "oxygen_bond_angstrom": 2.217, "share_of_its_oxygens_on_Si": 0.64, "share_of_its_oxygens_on_Hf": 0.55}, "Sr": {"effective_coordination_number": 5.48, "oxygen_bond_angstrom": 2.517, "share_of_its_oxygens_on_Si": 0.38, "share_of_its_oxygens_on_Hf": 0.69}}, "Si_O_Si_bridges": 39, "oxygens_on_one_Si": 17, "O_O_bonds": 0}, "structure_from_the_learned_potentials": {"cell_angstrom": [10.5, 10.5, 29.0], "elements": "Si O O O O O O Si O Si O O Si O Si Si O O O O O O O Si O Si Si Si O Si O O Si O Si O O O Si Si O O O O O O Si Si O O O O O O Si Si O O O O O Si Si O O O O Si O Si O Si Hf O O Hf O O Hf Hf Hf O O Hf O O Hf O O O O O O Hf Hf O O Hf O O O O O O O O Hf O O Hf O O Hf Hf O O Hf O O O O O O Hf O Hf O O O Hf O O O Hf Hf Hf Hf O O O O O Hf Hf Sr Sr O O Ho O O O O O O Ho Sr Sr Sr Sr O", "tags": "11101010101011101001100101010110001111101001011000011100110100110100000121111222111222112121221211121112111222122122121122212111121221212121222211111111111111111", "positions_angstrom": [[4.867, 5.726, 13.737], [1.977, 8.727, 12.1], [1.259, 1.795, 17.48], [4.388, 4.452, 6.1], [3.384, 0.549, 13.97], [7.135, 4.186, 6.033], [1.93, 1.934, 12.319], [8.097, 5.47, 6.409], [7.258, 2.944, 12.215], [2.338, 1.19, 5.844], [5.905, 0.876, 9.829], [5.652, 2.505, 7.477], [5.793, 7.373, 9.606], [7.378, 5.101, 10.494], [0.227, 1.604, 16.207], [0.326, 8.301, 8.469], [8.721, 9.251, 11.795], [5.387, 7.601, 8.078], [7.51, 8.94, 7.011], [4.676, 1.609, 11.936], [9.552, 6.797, 11.308], [2.685, 3.723, 7.812], [7.8, 0.941, 7.602], [0.806, 1.764, 11.134], [9.202, 10.196, 5.456], [4.394, 0.987, 10.468], [0.176, 9.542, 5.787], [9.918, 5.745, 12.477], [9.549, 5.746, 5.708], [2.152, 1.594, 13.897], [8.48, 5.115, 12.935], [5.148, 8.707, 5.816], [6.307, 1.23, 8.249], [0.181, 9.492, 7.401], [2.001, 9.48, 10.671], [5.921, 5.206, 12.661], [9.508, 8.442, 9.353], [4.682, 7.253, 10.667], [7.454, 4.411, 9.006], [5.132, 10.328, 6.072], [0.188, 3.151, 15.687], [1.743, 5.409, 5.872], [5.978, 4.854, 8.314], [9.936, 1.924, 11.891], [0.517, 6.892, 7.679], [3.549, 1.901, 9.474], [7.224, 4.504, 12.018], [0.481, 6.482, 6.105], [0.49, 7.967, 5.319], [2.345, 2.781, 5.387], [3.814, 0.568, 5.527], [7.223, 7.781, 10.118], [1.654, 8.528, 9.407], [2.031, 5.377, 15.487], [2.765, 4.144, 6.242], [6.256, 7.944, 6.747], [7.588, 2.842, 9.164], [5.502, 9.892, 13.08], [8.501, 5.274, 7.984], [0.961, 0.199, 10.634], [6.557, 0.323, 5.409], [7.849, 10.387, 6.34], [4.906, 0.865, 13.371], [3.601, 10.036, 10.624], [1.267, 0.123, 5.215], [1.112, 2.553, 9.713], [5.297, 0.058, 7.698], [2.272, 2.344, 8.558], [1.971, 1.234, 7.428], [5.749, 4.013, 6.923], [7.004, 6.656, 6.128], [8.746, 8.083, 10.726], [10.008, 2.206, 23.35], [9.834, 8.151, 18.819], [0.292, 6.454, 13.666], [8.151, 4.186, 17.876], [4.614, 10.051, 19.154], [3.61, 3.955, 23.777], [2.167, 7.453, 22.255], [4.758, 5.703, 23.343], [2.055, 3.714, 16.659], [1.69, 9.182, 17.895], [9.582, 8.35, 15.823], [10.006, 5.705, 23.358], [6.008, 5.704, 21.758], [6.05, 0.453, 23.724], [2.542, 5.552, 19.458], [7.366, 4.279, 19.898], [8.858, 7.456, 23.785], [3.252, 6.523, 17.752], [8.861, 0.462, 23.785], [9.023, 5.899, 17.543], [8.859, 3.954, 23.78], [4.756, 9.201, 23.348], [3.521, 8.6, 18.298], [0.757, 9.198, 21.773], [6.831, 7.454, 16.227], [8.284, 0.986, 18.406], [7.277, 0.428, 20.128], [0.801, 3.957, 23.723], [7.275, 7.432, 20.173], [3.43, 5.717, 12.927], [2.224, 7.552, 20.031], [3.285, 9.202, 21.961], [1.989, 3.66, 20.162], [9.321, 0.902, 16.49], [5.1, 6.645, 16.568], [8.537, 2.206, 21.961], [0.801, 0.455, 23.723], [7.423, 7.455, 22.251], [1.972, 0.562, 20.112], [3.609, 7.453, 23.775], [10.008, 9.205, 23.36], [6.064, 5.756, 19.648], [8.536, 9.207, 21.974], [3.282, 5.704, 21.96], [0.726, 2.098, 19.593], [0.764, 2.204, 21.767], [5.0, 7.276, 14.187], [5.358, 7.526, 18.655], [0.756, 5.708, 21.771], [3.288, 2.202, 21.966], [6.05, 3.96, 23.723], [6.351, 9.187, 19.632], [3.61, 0.451, 23.779], [0.668, 9.275, 19.613], [4.903, 4.991, 15.174], [4.337, 4.805, 19.714], [9.424, 2.768, 18.696], [7.424, 0.456, 22.257], [4.27, 8.584, 16.471], [8.535, 5.706, 21.97], [6.049, 7.45, 23.719], [8.505, 7.826, 17.309], [7.421, 3.957, 22.251], [1.815, 4.873, 13.637], [4.756, 2.204, 23.356], [9.982, 0.414, 19.49], [6.01, 2.21, 21.773], [1.279, 4.836, 18.062], [0.8, 7.456, 23.733], [6.01, 9.2, 21.766], [2.172, 3.953, 22.25], [2.173, 0.452, 22.252], [8.824, 2.821, 14.068], [6.198, 9.642, 15.552], [7.438, 9.602, 17.879], [5.748, 1.569, 14.546], [4.111, 8.315, 12.47], [0.433, 4.514, 12.183], [7.773, 3.655, 16.008], [0.924, 0.887, 14.785], [6.168, 5.14, 17.646], [6.72, 2.138, 17.933], [2.537, 3.055, 14.487], [5.675, 3.127, 16.185], [8.076, 1.108, 10.858], [4.654, 2.165, 19.573], [0.88, 6.963, 16.806], [10.374, 8.974, 13.655], [3.788, 3.075, 17.294]]}, "structure_after_r2SCAN": {"cell_angstrom": [10.5, 10.5, 29.0], "elements": "Si O O O O O O Si O Si O O Si O Si Si O O O O O O O Si O Si Si Si O Si O O Si O Si O O O Si Si O O O O O O Si Si O O O O O O Si Si O O O O O Si Si O O O O Si O Si O Si Hf O O Hf O O Hf Hf Hf O O Hf O O Hf O O O O O O Hf Hf O O Hf O O O O O O O O Hf O O Hf O O Hf Hf O O Hf O O O O O O Hf O Hf O O O Hf O O O Hf Hf Hf Hf O O O O O Hf Hf Sr Sr O O Ho O O O O O O Ho Sr Sr Sr Sr O", "tags": "11101010101011101001100101010110001111101001011000011100110100110100000121111222111222112121221211121112111222122122121122212111121221212121222211111111111111111", "positions_angstrom": [[4.982, 5.836, 13.611], [2.015, 8.787, 12.082], [1.412, 1.871, 17.324], [4.388, 4.452, 6.1], [3.542, 0.584, 13.887], [7.135, 4.186, 6.033], [2.01, 1.801, 12.184], [8.097, 5.47, 6.409], [7.313, 2.948, 12.189], [2.338, 1.19, 5.844], [5.908, 0.864, 9.82], [5.652, 2.505, 7.477], [5.766, 7.48, 9.622], [7.484, 5.084, 10.46], [0.382, 1.663, 16.064], [0.326, 8.301, 8.469], [8.703, 9.26, 11.761], [5.387, 7.601, 8.078], [7.51, 8.94, 7.011], [4.72, 1.743, 11.882], [9.592, 6.826, 11.254], [2.685, 3.723, 7.812], [7.8, 0.941, 7.602], [0.816, 1.716, 11.078], [9.202, 10.196, 5.456], [4.403, 1.047, 10.456], [0.176, 9.542, 5.787], [10.017, 5.749, 12.385], [9.549, 5.746, 5.708], [2.283, 1.609, 13.771], [8.605, 5.088, 12.864], [5.148, 8.707, 5.816], [6.307, 1.23, 8.249], [0.181, 9.492, 7.401], [2.014, 9.492, 10.633], [6.03, 5.269, 12.558], [9.495, 8.466, 9.322], [4.662, 7.455, 10.691], [7.463, 4.401, 8.99], [5.132, 10.328, 6.072], [0.348, 3.204, 15.515], [1.743, 5.409, 5.872], [5.978, 4.854, 8.314], [9.975, 1.89, 11.878], [0.517, 6.892, 7.679], [3.569, 1.953, 9.453], [7.323, 4.506, 11.979], [0.481, 6.482, 6.105], [0.49, 7.967, 5.319], [2.345, 2.781, 5.387], [3.814, 0.568, 5.527], [7.233, 7.769, 10.091], [1.668, 8.503, 9.394], [2.166, 5.448, 15.326], [2.765, 4.144, 6.242], [6.256, 7.944, 6.747], [7.568, 2.825, 9.138], [5.668, 10.031, 12.939], [8.501, 5.274, 7.984], [0.921, 0.165, 10.523], [6.557, 0.323, 5.409], [7.849, 10.387, 6.34], [5.05, 0.982, 13.291], [3.593, 10.11, 10.608], [1.267, 0.123, 5.215], [1.097, 2.541, 9.677], [5.297, 0.058, 7.698], [2.272, 2.344, 8.558], [1.971, 1.234, 7.428], [5.749, 4.013, 6.923], [7.004, 6.656, 6.128], [8.749, 8.089, 10.696], [10.169, 2.321, 23.174], [9.991, 8.253, 18.671], [0.38, 6.472, 13.564], [8.302, 4.28, 17.732], [4.767, 10.173, 18.947], [3.771, 4.07, 23.6], [2.329, 7.568, 22.078], [4.92, 5.818, 23.166], [2.191, 3.789, 16.504], [1.826, 9.291, 17.72], [9.709, 8.43, 15.708], [10.168, 5.82, 23.182], [6.169, 5.819, 21.582], [6.211, 0.568, 23.548], [2.704, 5.654, 19.3], [7.523, 4.39, 19.736], [9.02, 7.571, 23.609], [3.388, 6.623, 17.583], [9.023, 0.577, 23.608], [9.189, 5.983, 17.398], [9.021, 4.069, 23.604], [4.918, 9.316, 23.172], [3.654, 8.717, 18.131], [0.919, 9.314, 21.597], [6.954, 7.569, 16.112], [8.436, 1.087, 18.267], [7.42, 0.538, 19.956], [0.962, 4.072, 23.547], [7.437, 7.548, 19.98], [3.541, 5.853, 12.821], [2.394, 7.674, 19.853], [3.447, 9.317, 21.784], [2.157, 3.766, 19.987], [9.446, 1.005, 16.316], [5.228, 6.738, 16.431], [8.698, 2.321, 21.785], [0.963, 0.57, 23.547], [7.584, 7.57, 22.075], [2.13, 0.673, 19.932], [3.771, 7.568, 23.599], [10.17, 9.32, 23.184], [6.223, 5.87, 19.487], [8.698, 9.322, 21.798], [3.443, 5.819, 21.783], [0.887, 2.204, 19.442], [0.926, 2.319, 21.591], [5.17, 7.382, 14.048], [5.474, 7.634, 18.516], [0.917, 5.823, 21.595], [3.45, 2.317, 21.79], [6.212, 4.075, 23.547], [6.484, 9.3, 19.469], [3.772, 0.566, 23.603], [0.819, 9.386, 19.45], [5.016, 5.089, 15.041], [4.494, 4.919, 19.548], [9.586, 2.868, 18.518], [7.586, 0.571, 22.08], [4.392, 8.678, 16.296], [8.696, 5.822, 21.794], [6.211, 7.565, 23.543], [8.64, 7.9, 17.193], [7.582, 4.072, 22.075], [1.944, 4.944, 13.488], [4.918, 2.318, 23.179], [10.132, 0.523, 19.329], [6.172, 2.325, 21.596], [1.438, 4.917, 17.896], [0.962, 7.571, 23.556], [6.172, 9.314, 21.59], [2.333, 4.068, 22.074], [2.335, 0.567, 22.076], [8.917, 2.813, 14.031], [6.338, 9.759, 15.478], [7.597, 9.711, 17.73], [5.884, 1.676, 14.47], [4.158, 8.506, 12.505], [0.56, 4.564, 12.024], [7.9, 3.797, 15.855], [1.081, 0.914, 14.677], [6.303, 5.232, 17.492], [6.887, 2.271, 17.772], [2.67, 3.103, 14.268], [5.825, 3.257, 16.069], [8.086, 1.091, 10.857], [4.8, 2.283, 19.416], [1.01, 7.038, 16.665], [10.426, 8.993, 13.54], [3.927, 3.172, 17.13]]}, "notes_on_the_results": {"known_limit": "Where our DFT code holds a lanthanide's 4f shell in the core, it uses pslibrary's PAW files with an added f projector. That projector was set by agreement with VASP, so a repeat in VASP isn't wholly independent. "}, "run_times": ["melt and quench of 2 cells with the learned potential PET-MAD, 64 runs (161 atoms): 2,515 to 6,656 s each on 4 vCPUs (AMD EPYC, Intel Xeon).", "r²SCAN relaxation in our DFT code, 128 runs (161 atoms): 128 to 1,848 s each on 16 vCPUs (AMD EPYC, Intel Xeon).", "HSE06 single point in our DFT code, 4 runs (161 atoms): 502 to 836 s each on 16 vCPUs (AMD EPYC, Intel Xeon)."]}